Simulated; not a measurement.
{"formula": "AgBiIn4S8", "space_group": "R3m", "property": "large polarons", "method": {"name": "r²SCAN, by Fröhlich's model and Feynman's solution of it, from the band masses, the Born charges and the vibrations at Γ", "program": "dft", "known_error": "In our tests on six simple semiconductors and halides, the electrons' coupling lay within 20% of the value that follows from measurements in five (listed by Devreese, arXiv:cond-mat/0004497) and was half of it in CuCl (whose measured phonon we took from memory), and holes, edges of d or f bands and compounds of Pb, Bi or Po weren't tested."}, "notes": ["Spin–orbit coupling is left out. Where an edge is made of the levels of Bi or In, other than s levels, it can change that carrier's mass severalfold, and the other values change with the mass.", "Masses are in electron masses, at the polar phonons' energy from each band edge, and α is the Fröhlich coupling. The model leaves out short-range forces, which can trap a carrier whatever its α.", "Here k is in the reciprocal vectors of the cell that is given.", "The remaining notes are on the crystal's structure and ground state.", "r²SCAN puts Cu's and Ag's filled d levels too high, so such a compound's gap is typically 0.6 to 1.1 eV too narrow, and can close."], "caution": "Some of these results are doubtful; see the notes after them.", "values": {"electron_frohlich_coupling": 0.668, "electron_polaron_binding_meV": 22, "electron_polaron_mass_m_e": 0.27, "hole_frohlich_coupling": 1.88, "hole_polaron_binding_meV": 65, "hole_polaron_mass_m_e": 2.4, "mean_longitudinal_polar_phonon_meV": 33}, "structure": {"cell": {"a": 7.782, "c": 19.203}, "sites": [["Ag", "3a", 0, 0, 0], ["Bi", "3a", 0, 0, 0.3663], ["In", "3a", 0, 0, 0.7494], ["In", "9b", 0.1595, 0.8405, 0.2069], ["S", "3a", 0, 0, 0.1308], ["S", "3a", 0, 0, 0.6152], ["S", "9b", 0.1611, 0.8389, 0.4648], ["S", "9b", 0.1732, 0.8268, 0.9487]], "relaxed_in": "r²SCAN", "starting_structure": "a calculated one from the Alexandria database"}, "ground_state": {"method": "r²SCAN", "program": "dft", "energy_above_hull_meV_per_atom": 22, "magnetic_order": "none"}, "notes_on_the_results": {"notes": ["ε∞ is 7.64 and ε₀ is 15.7, and 1/ε∞ − 1/ε₀, as a mean over directions, is 0.0669. The longitudinal polar modes that screen most lie between 28 and 40 meV.", "Electrons, at Γ: the conductivity mass is 0.24, and α uses ⟨√m⟩² = 0.24. Summed over the polar modes, α is 0.67, and with a mean phonon of 33 meV the length √(ħ/2mω) is 21.8 Å. The polaron is bound by 22.5 meV, and its mass is 0.27.", "Holes, at a point near k = (0.05, 0.37, 1.32): the conductivity mass is 1.4, and α uses ⟨√m⟩² = 1.9. Summed over the polar modes, α is 1.88, and with a mean phonon of 33 meV the length √(ħ/2mω) is 7.7 Å. The polaron is bound by 64.6 meV, and its mass is 2.4. With the band's anisotropy, the coupling is taken to add to the polaron's mass as α = 2.79 would in a round band. By direction and band, the masses run from about 0.53 to 11 or more, so one mass stands for them only roughly.", "With so narrow a calculated gap, ε∞ and a light band's mass can be far off, and the polarons' values with them."]}, "run_times": {"this_property": ["r²SCAN DFPT Γ-point phonons, permittivity and Born charges with their ground state (14 atoms, 5×5×5 k-mesh, 7×7×7 k-mesh for the density and further k-points of its own for the field's response): 4.2 min on 16 vCPUs (Intel Xeon).", "r²SCAN single point with band energies, 2 runs (14 atoms, 4×4×4 k-mesh): 18 s (bands at 56 k-points) and 51 s (bands at 393 k-points) on 16 vCPUs (Intel Xeon).", "r²SCAN single point with band energies (14 atoms, 4×4×4 k-mesh, bands at 1 k-point): 19 s on 4 vCPUs (Intel Xeon).", "Together these used 87 vCPU-minutes."]}}